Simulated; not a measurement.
{"series": "On GaF₃(01-12) at its fivefold site, Al(CH₃)₃ hands one CH₃ after another to one Ga atom", "what_changes": "the number that the atom has already", "about": "These values are gathered from the members' own records, and the series may have further members that aren't given here. A pair of members is compared in the methods that have both. The methods disagree on it if two put it in opposite orders, each by more than any stated margin, and it's otherwise too close to tell if one is within that margin. Signs are counted likewise. A percentage is null where the mean size is within the margin. Agreement between methods doesn't show that they're right.", "quantities": [{"quantity": "the adsorption energy, in eV", "methods_and_checks": ["A model of a step in thermal atomic layer etching. Materials and reagents are varied systematically, so this pair needn't be a known or workable etch. A star marks what is bound to the surface. Each gas is the one written molecule, though some would condense or form dimers, as those of Al and Ga do strongly. Plane-wave PAW DFT on slabs in the DFT code, with no zero-point terms. A learned potential proposed the structures, r²SCAN+rVV10 converged them, and any other method is a single point on those. This sort missed our check against the temperatures at which chlorosilanes begin to exchange Cl for F on fluoride powders, which tests only an order. Over 14 cases, the path's highest point over the free reagent in r²SCAN+rVV10 put 16 of 22 like pairs (73%) in the measured order, where the mark was 75% and chance gives 50%. No other reagent or sort of surface was tested. Si(CH₃)₄, which doesn't react, lay above SiCl₄ on 5 of the 5 fluorides that have both values, where the mark was 5 of 6. No single step's measured barrier was found. RPBE has no dispersion term, so can put a state that dispersion binds, as it does a large adsorbed molecule, far too high. The methods' agreement is therefore also counted without it. A search with twice the effort and another seed led DFT to a highest saddle or a product over 0.1 eV lower in 8 of 28 repeated cases (by up to 1.19 eV), and to another sort of outcome in 3. On bare oxides alone, it found a lower one in 4 of 7. "], "members": [{"member": "0", "note": "F* + Al(CH₃)₃ → CH₃* + AlF(CH₃)₂. The gas is bound as an adduct, by its Al to the surface's F. A ligand has all but passed to the surface. Its own record lists a doubt.", "r²SCAN+rVV10": -2.54, "HSE06-D3(BJ)": -2.38, "rev-vdW-DF2": -2.24, "RPBE": -1.2, "ωB97M-V": -2.47}, {"member": "1", "note": "F* + Al(CH₃)₃ → CH₃* + AlF(CH₃)₂. The gas is bound as an adduct, by its Al to the surface's F. A ligand has all but passed to the surface. Its starting surface may be metastable. Its own record lists a doubt.", "r²SCAN+rVV10": -2.71, "HSE06-D3(BJ)": -2.63, "rev-vdW-DF2": -2.44, "RPBE": -1.55, "ωB97M-V": -2.64}, {"member": "2", "note": "F* + Al(CH₃)₃ → CH₃* + AlF(CH₃)₂. The gas is bound as an adduct, by its Al to the surface's F. A ligand has all but passed to the surface. The forms with several ligands are from one search alone. Its starting surface lies 0.3 eV above its lowest form. Its starting surface may be metastable. Its own record lists a doubt.", "r²SCAN+rVV10": -2.57, "HSE06-D3(BJ)": -2.39, "rev-vdW-DF2": -2.25, "RPBE": -1.11, "ωB97M-V": -2.51}], "agreement": {"margin": 0.03, "all methods but RPBE": {"on_each_member's_sign": {"agree": 3, "disagree": 0}, "on_each_pair's_order": {"agree": 2, "disagree": 0, "too_close_to_tell": 1}}, "all methods": {"on_each_member's_sign": {"agree": 3, "disagree": 0}, "on_each_pair's_order": {"agree": 2, "disagree": 1}}, "HSE06-D3(BJ) against r²SCAN+rVV10": {"on_each_member's_sign": {"agree": 3, "disagree": 0}, "on_each_pair's_order": {"agree": 2, "disagree": 0, "too_close_to_tell": 1}, "mean_difference": 0.14, "mean_absolute_difference_as_percent_of_the_mean_size": 5.4, "mean_absolute_difference_in_changes_between_members_as_percent_of_their_mean_size": 58.8}, "rev-vdW-DF2 against r²SCAN+rVV10": {"on_each_member's_sign": {"agree": 3, "disagree": 0}, "on_each_pair's_order": {"agree": 2, "disagree": 0, "too_close_to_tell": 1}, "mean_difference": 0.297, "mean_absolute_difference_as_percent_of_the_mean_size": 11.4, "mean_absolute_difference_in_changes_between_members_as_percent_of_their_mean_size": 29.4}, "ωB97M-V against r²SCAN+rVV10": {"on_each_member's_sign": {"agree": 3, "disagree": 0}, "on_each_pair's_order": {"agree": 2, "disagree": 0, "too_close_to_tell": 1}, "mean_difference": 0.0667, "mean_absolute_difference_as_percent_of_the_mean_size": 2.6, "mean_absolute_difference_in_changes_between_members_as_percent_of_their_mean_size": 5.9}, "RPBE against r²SCAN+rVV10": {"on_each_member's_sign": {"agree": 3, "disagree": 0}, "on_each_pair's_order": {"agree": 2, "disagree": 0, "too_close_to_tell": 1}, "mean_difference": 1.32, "mean_absolute_difference_as_percent_of_the_mean_size": 50.6, "mean_absolute_difference_in_changes_between_members_as_percent_of_their_mean_size": 176.5}}}, {"quantity": "the reaction energy, in eV", "methods_and_checks": ["A model of a step in thermal atomic layer etching. Materials and reagents are varied systematically, so this pair needn't be a known or workable etch. A star marks what is bound to the surface. Each gas is the one written molecule, though some would condense or form dimers, as those of Al and Ga do strongly. Plane-wave PAW DFT on slabs in the DFT code, with no zero-point terms. A learned potential proposed the structures, r²SCAN+rVV10 converged them, and any other method is a single point on those. This sort missed our check against the temperatures at which chlorosilanes begin to exchange Cl for F on fluoride powders, which tests only an order. Over 14 cases, the path's highest point over the free reagent in r²SCAN+rVV10 put 16 of 22 like pairs (73%) in the measured order, where the mark was 75% and chance gives 50%. No other reagent or sort of surface was tested. Si(CH₃)₄, which doesn't react, lay above SiCl₄ on 5 of the 5 fluorides that have both values, where the mark was 5 of 6. No single step's measured barrier was found. RPBE has no dispersion term, so can put a state that dispersion binds, as it does a large adsorbed molecule, far too high. The methods' agreement is therefore also counted without it. A search with twice the effort and another seed led DFT to a highest saddle or a product over 0.1 eV lower in 8 of 28 repeated cases (by up to 1.19 eV), and to another sort of outcome in 3. On bare oxides alone, it found a lower one in 4 of 7. "], "members": [{"member": "0", "note": "F* + Al(CH₃)₃ → CH₃* + AlF(CH₃)₂. Its own record lists a doubt.", "r²SCAN+rVV10": -0.55, "HSE06-D3(BJ)": -0.52, "rev-vdW-DF2": -0.71, "RPBE": -0.48, "ωB97M-V": -0.59}, {"member": "1", "note": "F* + Al(CH₃)₃ → CH₃* + AlF(CH₃)₂. Its starting surface may be metastable. The surface after is in the lowest form that was found with the ligand on that atom, and not the path's own. In that form, a ligand is mainly bonded to a neighbouring Ga atom. In the search for that form, the learned potential met a form 2.10 eV below the given one, in which a ligand broke up or bonded to another atom than a metal's, and which DFT didn't calculate (DFT met a form 0.50 eV lower in which a ligand was no longer bonded to the reacting atom). r²SCAN+rVV10 chose that product, and in RPBE the path's own is lower. Its own record lists a doubt.", "r²SCAN+rVV10": -0.53, "rev-vdW-DF2": -0.56, "RPBE": 0.04, "HSE06-D3(BJ)": -0.5, "ωB97M-V": -0.56}, {"member": "2", "note": "F* + Al(CH₃)₃ → CH₃* + AlF(CH₃)₂. Its starting surface may be metastable. The surfaces before and after are each in the lowest form that was found with the ligand on that atom, and not the path's own. In that form, a ligand is mainly bonded to a neighbouring Ga atom. In the search for that form, the learned potential met a form 2.78 eV below the given one, in which a ligand broke up or bonded to another atom than a metal's, and which DFT didn't calculate (DFT met a form 0.31 eV lower in which a ligand was no longer bonded to the reacting atom). r²SCAN+rVV10 chose those forms, and in RPBE the path's own starting surface is lower, and in RPBE the path's own product is lower. Its own record lists a doubt.", "r²SCAN+rVV10": -0.25, "rev-vdW-DF2": -0.5, "RPBE": -0.52, "HSE06-D3(BJ)": -0.36, "ωB97M-V": -0.27}], "agreement": {"margin": 0.03, "all methods but RPBE": {"on_each_member's_sign": {"agree": 3, "disagree": 0}, "on_each_pair's_order": {"agree": 2, "disagree": 0, "too_close_to_tell": 1}}, "all methods": {"on_each_member's_sign": {"agree": 2, "disagree": 1}, "on_each_pair's_order": {"agree": 0, "disagree": 2, "too_close_to_tell": 1}}, "HSE06-D3(BJ) against r²SCAN+rVV10": {"on_each_member's_sign": {"agree": 3, "disagree": 0}, "on_each_pair's_order": {"agree": 2, "disagree": 0, "too_close_to_tell": 1}, "mean_difference": -0.0167, "mean_absolute_difference_as_percent_of_the_mean_size": 12.8, "mean_absolute_difference_in_changes_between_members_as_percent_of_their_mean_size": 46.7}, "rev-vdW-DF2 against r²SCAN+rVV10": {"on_each_member's_sign": {"agree": 3, "disagree": 0}, "on_each_pair's_order": {"agree": 2, "disagree": 0, "too_close_to_tell": 1}, "mean_difference": -0.147, "mean_absolute_difference_as_percent_of_the_mean_size": 33.1, "mean_absolute_difference_in_changes_between_members_as_percent_of_their_mean_size": 73.3}, "ωB97M-V against r²SCAN+rVV10": {"on_each_member's_sign": {"agree": 3, "disagree": 0}, "on_each_pair's_order": {"agree": 2, "disagree": 0, "too_close_to_tell": 1}, "mean_difference": -0.03, "mean_absolute_difference_as_percent_of_the_mean_size": 6.8, "mean_absolute_difference_in_changes_between_members_as_percent_of_their_mean_size": 6.7}, "RPBE against r²SCAN+rVV10": {"on_each_member's_sign": {"agree": 2, "disagree": 1}, "on_each_pair's_order": {"agree": 0, "disagree": 2, "too_close_to_tell": 1}, "mean_difference": 0.123, "mean_absolute_difference_as_percent_of_the_mean_size": 68.4, "mean_absolute_difference_in_changes_between_members_as_percent_of_their_mean_size": 280.0}}}]}